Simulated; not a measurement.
{"formula": "Ba3(PO4)2", "space_group": "R-3m", "property": "point defect", "of": {"defect": "interstitial H"}, "method": {"name": "r²SCAN supercell at one k-point, searched from several starting structures in PBEsol, relaxed in VASP, given its energies by single points in our DFT code, corrected for its size, and set against HSE06's band edges", "program": "VASP 6.6.1 for the supercells' structures, with our DFT code for their energies, our DFT code for the band edges and the permittivity, and pydefect 0.10.1 for the correction", "known_error": "Hydrogen's levels were 0.07 eV from measured ones on average in eight semiconductors, though in wide gaps it came out deep where a shallow state is also seen; formation energies were 0.5 eV off for Schottky and Frenkel pairs, nearly all in halides, and a like calculation of neutral oxygen vacancies was 0.8 eV off. All those tests but the oxygen vacancies' had VASP's energies for the supercells, and not our DFT code's. The cells weren't relaxed again in our DFT code, which would usually change the energies only slightly."}, "notes": ["Charges from +1 to −1 were calculated, in a supercell of 52 atoms whose images lie 9.6 Å apart. There, at one mean-value k-point, away from Γ, VASP relaxed eleven defect structures with PBEsol, and then, with r²SCAN, the best at each charge that the defect held. A relaxation stops, often at its first step in the second functional, once it is predicted to gain under 4 meV more in the first or 8 meV in the second, and that gain is counted. One that runs out of steps may have up to 50 meV left. The size correction (after Kumagai and Oba) uses a static permittivity of 9.8 to 15.7 by axis.", "Only its likeliest places were calculated, so a lower one may have been missed. Only the nearest neighbours are listed, so longer bonds may be left out. HSE06 often makes so wide a gap too narrow, by a few tenths of an eV or, in the widest, by over 2 eV, so levels may lie further from one edge or both than is given, and one just inside the true gap may be missed. The edges' error also passes into the formation energies of charged states, and of those with a shallow or localised carrier.", "The remaining notes are on the crystal's structure and ground state.", "The gap in r²SCAN is typically 20 to 30% too narrow, by our tests."], "structure": {"cell": {"a": 5.613, "c": 21.063}, "sites": [["Ba", "3a", 0, 0, 0], ["Ba", "6c", 0, 0, 0.2088], ["P", "6c", 0, 0, 0.4075], ["O", "6c", 0, 0, 0.3345], ["O", "18h", 0.1501, 0.8499, 0.5674]], "relaxed_in": "r²SCAN", "starting_structure": "a measured one from the Crystallography Open Database"}, "values": {"host_band_gap_eV": 7.0, "stable_charges": [1, -1], "transition_levels": [{"charges": "+1/-1", "above_valence_band_eV": 4.74, "below_conduction_band_eV": 2.26}], "formation_energy_with_fermi_level_at_valence_band_top_eV": {"+1": -2.12, "0": 3.55, "-1": 7.35}, "formation_energy_with_fermi_level_in_mid_gap_eV": 1.38, "growth_for_these_energies": {"favours_the_defect": "most", "chemical_potentials_from_elements_at_0_K_eV": {"H": -0.71}, "in_equilibrium_with": ["H₂ gas at 1000 K and 1 bar"]}}, "ground_state": {"method": "r²SCAN", "program": "our DFT code", "energy_above_hull_meV_per_atom": 0, "magnetic_order": "none"}, "notes_on_the_results": {"notes": ["Aligned by the mean electrostatic potential, HSE06's valence-band top lies 0.82 eV below r²SCAN's, and its conduction-band bottom 0.28 eV above r²SCAN's, whose gap is 5.90 eV with the supercell's settings. Unless it is said below, a deep level stays put while those edges move, so its depth changes by that edge's shift.", "The formation energies and levels are from single points in our DFT code with r²SCAN, at the same k-point, on the structures that VASP relaxed: the perfect cell's and the defect's at charges of +1, 0 and −1. The elements' energies are our DFT code's too, as the chemical potentials are. The structures, the spins and the orbitals that decide which states count are VASP's. So are r²SCAN's own gap and band edges above.", "The level (+1/−1) takes more than one electron at once (negative U), and there the charge 0 lies 0.94 eV higher.", "At a charge of +1, it has 2 O at 1.12 to 1.36 Å. At a charge of −1, it has 1 P at 1.54 Å.", "H₂ is taken as no richer than at 1000 K and 1 bar, and all else is at 0 K. Steam and hydrogen's other gaseous compounds are counted only as solids at 0 K, so in a crystal that hydrogen reduces easily the true formation energy is higher. With the Fermi level less than 2.12 eV above the valence-band top its energy is below zero, so it would form until it had pushed the Fermi level back."]}, "run_times": {"this_property": ["Our DFT code, r²SCAN single point, 5 runs: from 9 s (13 atoms, 4×4×4 k-mesh) to 23 s (53 atoms, 1 k-point, spin-polarised) on 4 vCPUs, summing to 69 s.", "Our DFT code, HSE06 single point with band energies (13 atoms, 36 k-points, bands at 4 k-points): 43 s on 16 vCPUs (AMD EPYC).", "Our DFT code, r²SCAN single point with band energies (13 atoms, 108 k-points, bands at 4 k-points): 7 s on 4 vCPUs (AMD EPYC).", "Our DFT code, r²SCAN DFPT Γ-point phonons, permittivity and Born charges with their ground state (13 atoms, 4×4×4 k-mesh, further k-points of its own for the field's response): 19 s on 16 vCPUs (AMD EPYC).", "pydefect, finite-size charge corrections, 11 runs: 2 to 3 s each on 4 vCPUs, summing to 25 s.", "Its runs, timed or not, include those on the perfect crystal, and any on an element, but not those behind its hull of competing phases."]}}